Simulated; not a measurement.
{"formula": "GaCrV2O6", "space_group": "R3", "property": "lattice thermal conductivity", "of": {"temperature_K": 600}, "method": {"name": "the phonons' Boltzmann equation with three-phonon, four-phonon and isotope scattering but none by spins, and wave-like tunnelling between branches, on forces from r²SCAN+U", "program": "The DFT code, phono3py 4.13 and FourPhonon 1.3, with our own scripts for the force constants", "known_error": "Our test against measurement left out runs that failed such a check."}, "notes": ["The crystal is taken as perfectly ordered, and any mixing of its elements on one kind of site, as in a solid solution, would usually lower the conductivity, and greatly if their masses differ widely.", "The forces are those of the ferrimagnetic state that was calculated, at 0 K. Heat that the spins carry is left out, and so is their scattering of phonons. That scattering would lower the lattice's part, above all where the spins are disordered. In our test at 300 K, MnF₂, MnO and MnTe, and NiO and Fe₂O₃ with a U, came out at 0.7 to 1.4 times their measured conductivities, but Cr₂O₃ at 3.4 times.", "An element's sites are numbered in the order in which the structure lists them.", "Wavevectors q are in the reciprocal axes of the conventional cell.", "The remaining notes are on the crystal's structure and ground state.", "In our tests on oxides, the gap in r²SCAN with a U missed measured ones by 0.5 eV on average, and was about as often too wide as too narrow.", "r²SCAN+U can choose the wrong magnetic order, or give one to a crystal that really has none."], "caution": "Some of these results are doubtful; see the notes after them.", "values": {"conductivity_W_per_m_K": null}, "structure": {"cell": {"a": 5.023, "c": 13.663}, "sites": [["Ga", "3a", 0, 0, 0], ["Cr", "3a", 0, 0, 0.4925], ["V", "3a", 0, 0, 0.2905], ["V", "3a", 0, 0, 0.7952], ["O", "9b", 0.0315, 0.3586, 0.061], ["O", "9b", 0.032, 0.6729, 0.5616]], "relaxed_in": "r²SCAN+U (U = 1 eV on Cr and 1 eV on V)", "starting_structure": "a calculated one from the Alexandria database"}, "ground_state": {"method": "r²SCAN+U", "program": "dft", "energy_above_hull_meV_per_atom": 32, "magnetic_order": "ferrimagnetic"}, "notes_on_the_results": {"notes": ["The conductivity isn't settled, since the fitted force constants miss the cubic forces by 29.3%, where the limit is 25%. That is a failure of the fit, which in a magnet or a metal can come of the electrons changing their state as the atoms move.", "The solution itself came to 4.19 W/(m K), as a mean over directions. That and the figures below may be far off, and count as no values. The force constants were fitted to the forces in 142 randomly displaced supercells, with Born charges found by perturbation theory with PBEsol+U, on the crystal as relaxed in that, with a U of 2.8 eV on Cr and 2.4 eV on V.", "By direction, the solution came to 4.16 W/(m K) in the plane of a and b, and 4.26 along c.", "The heat capacity is 3.84 MJ/(m³ K). In displacements as large as classical thermal motion's, the cubic forces are 23% of the harmonic ones. The strongest bonds set that figure, which says little of a loosely held atom. Over all the modes, most of which carry little heat, the phonons' widths are on average 4.2% of their frequencies. Four-phonon collisions make 8% of the scattering of those that carry the heat.", "Half of the heat is carried by phonons below 91 cm⁻¹, and nine tenths below 259, in a spectrum that reaches 684. Half is carried by free paths of over 12 nm, in modes that hold 0.64% of the heat capacity. Half is carried by phonons that are faster than 4.0 km/s, and half by those that live longer than 2.8 ps. These medians follow whichever modes still carry the heat, so more scattering can raise them.", "By frequency, in steps of 50 cm⁻¹ from zero, the shares of the heat are 17, 38, 22, 6, 5, 5, 2 and 2%, with 3% above 400. By branch, counted from the lowest at each wavevector, the first 6 carry 17, 33, 31, 1, 1 and 2%, and the other 24 together 14%.", "These are the 8 modes with the largest shares of the heat on this mesh of 1,089 wavevectors, each with its number of equivalent wavevectors, its frequency, speed and lifetime, and their joint share: branch 3 at q = (1/11, 0, 0), ×6, 57 cm⁻¹, 8.1 km/s, 10 ps, 7.3%; branch 3 at q = (0, 0, 1/3), ×2, 64 cm⁻¹, 7.7 km/s, 16 ps, 4.7%; branch 2 at q = (1/11, 0, 0), ×6, 30 cm⁻¹, 4.3 km/s, 21 ps, 4.4%; branch 2 at q = (0, 1/11, 1/3), ×6, 47 cm⁻¹, 4.3 km/s, 16 ps, 3.3%; branch 2 at q = (1/11, 0, 1/3), ×6, 48 cm⁻¹, 4.3 km/s, 14 ps, 3.0%; branch 3 at q = (1/11, 0, 1/3), ×6, 84 cm⁻¹, 7.6 km/s, 4.4 ps, 2.8%; branch 3 at q = (1/11, 1/11, 0), ×6, 98 cm⁻¹, 7.9 km/s, 4.3 ps, 2.4%; branch 3 at q = (0, 1/11, 1/3), ×6, 82 cm⁻¹, 7.4 km/s, 3.5 ps, 2.1%. The modes nearest Γ also stand for the longer waves that the mesh misses, so their shares, and those of the lowest frequencies, depend on the mesh.", "It would be 7% higher without four-phonon scattering, the same with one isotope of each element, and the same by relaxation times, which treat every collision as resisting the flow. Tunnelling between modes gives 20% of it, or 0.82 W/(m K), which is left out of the shares of the heat above. Our own correction for the longest sound waves, which phono3py's mesh samples poorly, gives 11% of the conductivity. In grains of 100 nm, whose walls scatter every phonon, it is 3.49 W/(m K), or 83% as much. That includes 0.82 W/(m K) of tunnelling, which was calculated again with the walls' scattering added to the modes' widths. Of the heat in those grains, tunnelling aside, half is carried below 106 cm⁻¹ and nine tenths below 282, and the lowest three branches carry 76%. Tunnelling isn't calculated again for the mean values without four-phonon scattering and with one isotope of each element, but is held at 0.82 W/(m K).", "By the fitted force constants, the lowest optical mode at Γ is 188 cm⁻¹, moving the atoms mostly along c, with 52% of its kinetic energy on Ga, 32% on V (25% on V1) and 10% on Cr; and the lowest mode of the waves that double the cell, at q = (0, 0, 3/2), is 121 cm⁻¹, moving the atoms mostly perpendicular to c, with 41% of its kinetic energy on Ga, 25% on V (21% on V2), 22% on O (19% on O1) and 11% on Cr. A mode can be low because its atoms are heavy, so these shares needn't show which atom is held most loosely.", "At 600 K its phonons are strongly damped. Heat then also shifts their frequencies, which is left out, and can change the value by a third or more.", "A separate calculation of its harmonic spectrum, by frozen waves, found no imaginary mode at its own wavevectors.", "The remaining notes are on the crystal's structure and ground state.", "In rougher runs, whose k-points may differ, another magnetic order lies only 2.0 meV per Cr or V atom above the one that is given, and has a gap in r²SCAN+U that is about 0.4 eV wider."]}, "run_times": {"this_property": ["Drawing of randomly displaced supercells: 2 s on 4 vCPUs (AMD EPYC).", "r²SCAN+U single point, 146 runs (spin-polarised): from 17 s (30 atoms, 18 k-points) to 2.1 min (50 atoms, 50 k-points) on 16 vCPUs (AMD EPYC), summing to 92 min.", "PBEsol+U single point, 5 runs (10 atoms, spin-polarised): from 7 s (4×4×4 k-mesh, light settings) to 21 s (432 k-points) on 4 vCPUs (AMD EPYC), summing to 54 s.", "PBEsol+U search for the lowest filling of the orbitals, 2 runs (10 atoms, 3×3×3 k-mesh, spin-polarised, light settings): 4 to 18 s each on 4 vCPUs (AMD EPYC).", "PBEsol+U relaxation (10 atoms, 98 k-points, spin-polarised, 6 steps): 16 s on 4 vCPUs (AMD EPYC).", "PBEsol+U single point with band energies (10 atoms, 432 k-points, bands at 91 k-points, spin-polarised): 11 s on 16 vCPUs (AMD EPYC).", "PBEsol+U single point with band energies, 2 runs (10 atoms, 432 k-points, spin-polarised): 20 s (bands at 18 k-points) and 22 s (bands at 22 k-points) on 4 vCPUs (AMD EPYC).", "PBEsol+U DFPT permittivity and Born charges with their ground state (10 atoms, 6×6×6 k-mesh, further k-points of its own for the field's response, spin-polarised): 39 s on 16 vCPUs (AMD EPYC).", "phono3py and FourPhonon, phonon Boltzmann transport with three-phonon scattering and randomly sampled four-phonon processes, after a fit of force constants to given forces (10 atoms, 1,089 three-phonon q-points): 5.0 min on 16 vCPUs (AMD EPYC).", "Together these used 26 vCPU-hours."]}}